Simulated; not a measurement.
{"formula": "SmAgPb", "space_group": "P6_3mc", "property": "Seebeck coefficient against doping and temperature", "of": {"carriers": "holes"}, "method": {"name": "Boltzmann equation at a constant relaxation time, on r²SCAN's bands with spin–orbit coupling", "program": "VASP 6.6.1 and BoltzTraP2 26.3.1", "known_error": "In our tests on six undoped semimetals at 300 K, it had the wrong sign in four, and missed the measured coefficients by 9 to 177 μV/K. In later tests with our DFT code on ScAs and WSi₂, whose bands overlap by over 1 eV, it had the right signs, and missed their small coefficients by up to 7 μV/K. Our only test on a doped crystal whose bands overlap by over 0.1 eV in r²SCAN was Cu₃SbSe₄, which is really a semiconductor, and there it missed measured coefficients by up to 340 μV/K."}, "notes": ["The bands are VASP's, with its own PAW files, since our DFT code can't give spin–orbit coupling with the PAW files that we made to hold 4f in the core. So their gap without the coupling can differ from the ground state's.", "Each mass is that of one parabolic band with as many holes and the same conductivity or Seebeck coefficient. Those are of the holes alone, and count the undoped crystal's own among them.", "The values without an axis are for grains of all orientations side by side.", "While one sign of carrier conducts, the coefficient depends on how the relaxation time changes with energy, and not on its length. The second set of values has scattering in proportion to the density of states, which in doped crystals missed measurements by more, nearly always falling short, and sometimes had the wrong sign. Among undoped semimetals it had the measured sign in CoSi, NbP, NbAs, TaAs and ScAs, but on r²SCAN's bands not in Fe₂VAl.", "Doping only moves the Fermi level in the static crystal's bands, which is crude at 10²¹ per cm³. Phonon drag and polarons are left out, and whether the crystal can be so doped or so heated isn't calculated.", "The remaining notes are on the crystal's structure and ground state.", "Sm is calculated as trivalent, with its 4f electrons held in the core, so their moment and levels are left out. Its PAW file is pslibrary's, regenerated with an added f projector that was set by agreement with VASP.", "The ground state's values with spin–orbit coupling are our DFT code's without it, plus the changes that VASP finds in r²SCAN, since our DFT code can't add it with our PAW files that hold 4f electrons in the core."], "caution": "Some of these results are doubtful; see the notes after them.", "structure": {"cell": {"a": 4.818, "c": 7.634}, "sites": [["Sm", "2a", 0, 0, 0], ["Ag", "2b", "1/3", "2/3", 0.1863], ["Pb", "2b", "1/3", "2/3", 0.7814]], "relaxed_in": "r²SCAN", "starting_structure": "a calculated one from the Materials Project"}, "values": {"net_doping_per_cm3": [1e+18, 1e+19, 1e+20, 1e+21], "seebeck_coefficient_microvolt_per_K": {"300 K": [-19, -19, -18, 11], "600 K": [-29, -29, -26, 24], "900 K": [-32, -32, -27, 32]}, "seebeck_coefficient_with_scattering_by_density_of_states_microvolt_per_K": {"300 K": [20, 20, 24, -24], "600 K": [40, 40, 39, -34], "900 K": [36, 36, 32, -27]}, "seebeck_coefficient_by_axis_microvolt_per_K": {"a": {"300 K": [-15, -15, -15, 4], "600 K": [-23, -23, -21, 13], "900 K": [-25, -24, -22, 20]}, "c": {"300 K": [-37, -37, -34, 34], "600 K": [-61, -60, -51, 63], "900 K": [-65, -64, -52, 73]}}, "conductivity_over_relaxation_time_1e18_per_ohm_m_s": {"300 K": [50, 49, 47, 49], "600 K": [50, 50, 48, 50], "900 K": [52, 52, 50, 52]}, "conductivity_over_relaxation_time_by_axis_1e18_per_ohm_m_s": {"a": {"300 K": [63, 62, 60, 57], "600 K": [62, 62, 60, 58], "900 K": [63, 63, 62, 60]}, "c": {"300 K": [24, 24, 21, 34], "600 K": [26, 25, 24, 35], "900 K": [29, 29, 28, 36]}}, "undoped_seebeck_coefficient_microvolt_per_K": {"300 K": -19, "600 K": -29, "900 K": -32}, "undoped_seebeck_coefficient_with_scattering_by_density_of_states_microvolt_per_K": {"300 K": 19, "600 K": 40, "900 K": 36}, "undoped_seebeck_coefficient_by_axis_microvolt_per_K": {"a": {"300 K": -15, "600 K": -23, "900 K": -25}, "c": {"300 K": -37, "600 K": -61, "900 K": -65}}, "undoped_conductivity_over_relaxation_time_1e18_per_ohm_m_s": {"300 K": 50, "600 K": 50, "900 K": 52}, "undoped_conductivity_over_relaxation_time_by_axis_1e18_per_ohm_m_s": {"a": {"300 K": 63, "600 K": 62, "900 K": 63}, "c": {"300 K": 24, "600 K": 26, "900 K": 29}}, "undoped_carriers_of_each_sign_per_cm3": {"300 K": 2.9e+20, "600 K": 3.2e+20, "900 K": 3.9e+20}, "fermi_level_below_the_valence_band_top_eV": {"300 K": [0.66, 0.66, 0.68, 0.97], "600 K": [0.68, 0.68, 0.7, 0.95], "900 K": [0.7, 0.7, 0.72, 0.94]}, "conductivity_mass_in_electron_masses": {"300 K": [0.26, 0.26, 0.27, 0.57], "600 K": [0.28, 0.28, 0.29, 0.57], "900 K": [0.32, 0.32, 0.34, 0.57]}, "seebeck_mass_in_electron_masses": {"300 K": [0.24, 0.24, 0.24, 0.36], "600 K": [0.23, 0.23, 0.23, 0.45], "900 K": [0.25, 0.26, 0.26, 0.5]}, "highest_power_factor_over_relaxation_time_1e10_W_per_m_K2_s": {"300 K": 0.58, "600 K": 3.0, "900 K": 5.5}, "doping_at_that_power_factor_per_cm3": {"300 K": 1e+21, "600 K": 1e+21, "900 K": 1e+21}, "seebeck_coefficient_at_that_power_factor_microvolt_per_K": {"300 K": 11, "600 K": 24, "900 K": 32}, "overlap_of_these_bands_eV": 0.78}, "ground_state": {"method": "r²SCAN", "program": "our DFT code", "energy_above_hull_meV_per_atom": 0, "magnetic_order_without_4f_moments": "none"}, "notes_on_the_results": {"notes": ["The undoped crystal's own electrons and holes change the coefficient by 10 μV/K or more up to 10²⁰ per cm³ at 300 K, up to 10²⁰ at 600 K and up to 10²¹ at 900 K, and the second set's often at heavier doping and lower temperature too. Those values, of which some even have their sign reversed, hang on the overlap, and on giving electrons and holes the same relaxation time. r²SCAN can close a real gap. In our DFT code and without spin–orbit coupling, HSE06 gives these bands no gap.", "The bands have an overlap of 0.78 eV, against an overlap of 0.76 eV without spin–orbit coupling. A narrow gap or an overlap can change much with the method, and these results with it. The 4f electrons of Sm are held in the core. That leaves out their moments, which would scatter the carriers, and their levels, which may lie in the gap and trap them.", "Within 0.3 eV of their top, the valence bands have maxima at a point near k = (0, 0, 0.17) (2 valleys). Here k is in the reciprocal axes of the conventional cell. Valleys with a barrier of under 15 meV between them count as one.", "BoltzTraP2 interpolated the bands from 669 k-points that symmetry leaves distinct, and misses further points in and around the overlap by about 2 meV.", "If the real crystal has a gap, even HSE06 may leave it too narrow or closed, since the structure was relaxed without one, which can move the bonds that set it.", "The undoped values hang on the overlap, and the coefficient above all on the assumption that electrons and holes have the same relaxation time. At 300, 600 and 900 K the two sets disagree even in its sign, so the bands alone don't settle it.", "The highest power factor is sought among the dopings of 10¹⁷ to 10²¹ per cm³ that give the coefficient the carriers' own sign, and leave the Fermi level within 0.5 eV of the overlap. At 300, 600 and 900 K it is still rising at one of those limits. At 300, 600 and 900 K its coefficient is under 100 μV/K in size, so the carriers' own conduction of heat would leave a poor thermoelectric.", "The remaining notes are on the crystal's structure and ground state.", "Learned potentials relaxed some other structures of this formula and put them higher, and DFT didn't calculate them, so one may still be lower."]}, "run_times": {"this_property": ["VASP, r²SCAN single point, 2 runs (6 atoms): 44 s (48 k-points, light settings) and 2.6 min (384 k-points) on 4 vCPUs (AMD EPYC).", "VASP, r²SCAN single point with band energies (6 atoms, 320 k-points, bands at 88 k-points): 6.3 min on 4 vCPUs (AMD EPYC).", "VASP, r²SCAN+SOC single point with band energies, 4 runs (6 atoms, 486 k-points): from 27 min (bands at 30 k-points) to 73 min (bands at 246 k-points) on 16 vCPUs, summing to 3.4 h.", "BoltzTraP2, band interpolation and Boltzmann transport (6 atoms, 22 bands, 669 irreducible k-points): 34 s on 4 vCPUs (AMD EPYC).", "BoltzTraP2, band interpolation and search for valleys (6 atoms, 22 bands, 669 irreducible k-points): 25 s on 4 vCPUs (AMD EPYC).", "Together these used 55 vCPU-hours."]}}